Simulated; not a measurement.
{"formula": "MgSeO4", "space_group": "Pnma", "property": "relaxed structure and formation energy", "method": {"name": "r²SCAN", "program": "dft", "known_error": "On oxides and halides in our tests, it missed measured formation enthalpies by 0.07 eV per atom and volumes by 1% on average. Its competing phases and elements may have used one too. Put on one zero, their energies agreed within 0.13 meV per atom in nine of ten, but about one magnetic run in fifty ended in another state."}, "notes": ["A learned potential took the relaxation's first steps, and DFT finished it. No distortion of lower symmetry was looked for, except any that an order of spins or orbitals brings, so the crystal may be unstable against one.", "The hull is built from a list of measured and predicted phases of these elements, in the same method. Most of those were relaxed by a learned potential and then loosely by DFT, which in a few left the potential's cell as it was.", "A label such as O1 counts that element's sites, in the structure's order.", "The formation energy is relative to hcp Mg, trigonal Se and O₂ molecules.", "The gap in r²SCAN is typically 20 to 30% too narrow, by our tests."], "structure": {"cell": {"a": 9.035, "b": 6.712, "c": 4.918}, "sites": [["Mg", "4a", 0, 0, 0], ["Se", "4c", 0.1808, 0.25, 0.4756], ["O", "4c", 0.1219, 0.25, 0.7941], ["O", "4c", 0.3644, 0.25, 0.4444], ["O", "8d", 0.1247, 0.0467, 0.3281]], "relaxed_in": "r²SCAN", "before_relaxation": {"source": "a calculated one from the Materials Project", "space_group": "Pnma", "cell": {"a": 9.06, "b": 6.705, "c": 4.906}, "sites": [["Mg", "4a", 0, 0, 0], ["Se", "4c", 0.1814, 0.25, 0.4759], ["O", "4c", 0.122, 0.25, 0.7963], ["O", "4c", 0.3651, 0.25, 0.4427], ["O", "8d", 0.1253, 0.0455, 0.3279]]}}, "values": {"formation_energy_eV_per_atom": -1.565, "energy_above_hull_meV_per_atom": 0, "cohesive_energy_eV_per_atom": 4.17, "band_gap_eV": 4.31, "gap_is_direct": false, "least_direct_gap_eV": 4.4, "density_g_per_cm3": 3.73, "volume_Å3_per_atom": 12.43, "magnetic_order": "none", "dimensions_of_bonding": 3, "is_polar": false, "nearest_neighbours_Å": {"Se–O": 1.63, "Mg–O": 1.99}, "neighbours": {"Mg": "6 O (2 at 1.99, 2 at 2.10 and 2 at 2.25 Å) [MgO₆ octahedron, uneven bonds, angles 75 to 105°]", "Se": "4 O (2 at 1.63, 1 at 1.65 and 1 at 1.67 Å) [SeO₄ tetrahedron, angles 106 to 114°]", "O1": "1 Se at 1.65 Å and 2 Mg at 2.25 Å", "O2": "1 Se at 1.67 Å and 2 Mg at 2.10 Å", "O3": "1 Se at 1.63 Å and 1 Mg at 1.99 Å"}, "shortest_distances_of_other_pairs_Å": {"Mg–Mg": 3.36}, "lowest_mixture_of_other_formulas": [{"formula": "MgSeO3", "space_group": "C2/c", "share_of_atoms": 0.833, "formation_energy_eV_per_atom": -1.79, "structure_is_by_analogy": true}, {"formula": "O2", "space_group": "C2/m", "share_of_atoms": 0.167, "formation_energy_eV_per_atom": -0.028, "structure_is_from": "the Materials Project"}], "energy_above_that_mixture_meV_per_atom": -68}, "measured": ["Measured on MgSeO4 (phase not stated): formation enthalpy -968.51 kJ/mol (298 K)."], "notes_on_the_results": {"notes": ["Through its 6 O, Mg shares edges with 2 Mg, and corners with 6 Se. Through its 4 O, Se shares corners with 6 Mg.", "Another structure of this formula, one from the Materials Project in space group Cmcm, lies 2 meV per atom below the crystal, which counts as a tie, and its volume is about 3% smaller.", "The relaxed crystal is itself among the listed phases, one from the Materials Project, and the Materials Project or the COD lists a sample in its space group.", "No moments survive from a start with parallel spins.", "The band gap is indirect, from a point near k = (0, 0.42, 0) to Γ. The least direct gap lies at Γ. Here k is in the reciprocal axes of the conventional cell."]}, "run_times": {"relaxation_and_ground_state": ["r²SCAN single point, 2 runs (24 atoms): 12 s (36 k-points, spin-polarised) and 15 s (120 k-points) on 4 vCPUs (AMD EPYC).", "r²SCAN relaxation (24 atoms, 36 k-points, 5 steps): 7 s on 16 vCPUs (AMD EPYC).", "r²SCAN single point with band energies (24 atoms, 36 k-points, bands at 72 k-points): 11 s on 16 vCPUs (AMD EPYC).", "r²SCAN single point with band energies, 2 runs (24 atoms, 36 k-points): 8 s (bands at 7 k-points) and 11 s (bands at 15 k-points) on 4 vCPUs (AMD EPYC).", "Together these used 7.9 vCPU-minutes."]}}